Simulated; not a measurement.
{"formula": "Pr6Ti2O6S7", "space_group": "P2_1/m", "property": "refractive index and optical absorption", "method": {"name": "r²SCAN by independent particles, moved to HSE06's gap, without excitons, local fields, phonons or spin–orbit coupling", "program": "our DFT code", "known_error": "We have no test with 4f electrons held in the core, and in our tests on 54 other crystals with direct gaps over 1.2 eV, it missed the refractive index measured below the gap by 3% on average."}, "notes": ["The 4f electrons of Pr are held in the core, so every transition from or to them is missing, and the real crystal can absorb light below these onsets.", "The onsets share the error of HSE06's gap. In our tests on 25 oxides of early transition metals to which it gave 2 to 4 eV, HSE06 missed the measured gap, mostly an edge of absorption, by 0.4 eV on average, and was usually too wide.", "The remaining notes are on the crystal's structure and ground state.", "Pr is calculated as trivalent, with its 4f electrons held in the core, so their moment and levels are left out. Its PAW file is pslibrary's, regenerated with an added f projector that was set by agreement with VASP.", "Pr's filled 4f level can really lie above the anions' bands, and narrow the gap greatly.", "The gap in r²SCAN is typically 20 to 30% too narrow, by our tests."], "caution": "Some of these results are doubtful; see the notes after them.", "values": {"refractive_index_at_long_wavelengths": 2.51, "electronic_permittivity": 6.28, "refractive_index_at_589_nm": 2.71, "refractive_index_at_589_nm_by_polarisation": {"at 22° from a": 2.64, "along b": 2.67, "at 29° from c": 2.81}, "birefringence_at_long_wavelengths": 0.103, "birefringence_at_589_nm": 0.169, "abbe_number": null, "onset_of_direct_absorption_at_1_per_μm_eV": 2.37, "onset_above_band_gap_eV": 0.35, "onset_of_direct_absorption_at_10_per_μm_eV": 3.12, "direct_absorption_at_589_nm_per_μm": 0.02, "efficiency_of_an_ideal_solar_cell_0.5_μm_thick_by_direct_absorption_percent": 14.1}, "structure": {"cell": {"a": 12.104, "b": 3.923, "c": 16.677, "beta": 97.68}, "sites": [["Pr", "2e", 0.0244, 0.25, 0.2085], ["Pr", "2e", 0.094, 0.25, 0.6189], ["Pr", "2e", 0.4367, 0.25, 0.6087], ["Pr", "2e", 0.4762, 0.25, 0.8757], ["Pr", "2e", 0.7813, 0.25, 0.6254], ["Pr", "2e", 0.8213, 0.25, 0.9733], ["Ti", "2e", 0.2948, 0.25, 0.1862], ["Ti", "2e", 0.7221, 0.25, 0.2654], ["O", "2e", 0.1669, 0.25, 0.1141], ["O", "2e", 0.226, 0.25, 0.2753], ["O", "2e", 0.2943, 0.25, 0.7166], ["O", "2e", 0.6829, 0.25, 0.8299], ["O", "2e", 0.8705, 0.25, 0.2894], ["O", "2e", 0.953, 0.25, 0.7143], ["S", "2e", 0.0528, 0.25, 0.9201], ["S", "2e", 0.0787, 0.25, 0.4404], ["S", "2e", 0.3835, 0.25, 0.0367], ["S", "2e", 0.4003, 0.25, 0.4324], ["S", "2e", 0.5016, 0.25, 0.2548], ["S", "2e", 0.7029, 0.25, 0.1271], ["S", "2e", 0.7332, 0.25, 0.4286]], "relaxed_in": "r²SCAN", "starting_structure": "a measured one from the Crystallography Open Database"}, "ground_state": {"method": "r²SCAN", "program": "our DFT code", "energy_above_hull_meV_per_atom": 2, "magnetic_order_without_4f_moments": "none"}, "notes_on_the_results": {"notes": ["Every transition is moved up by 0.56 eV, which makes the least direct gap 2.02 eV, as in HSE06. That is also its band gap.", "The transition across r²SCAN's least direct gap, at Γ, is forbidden or nearly so: its Kane energy 2|p|²/m is under 0.01 eV. The first transition at that point whose mean Kane energy is 1 eV or more lies 1.09 eV higher.", "Direct absorption that is under 1 per μm, but can still matter in a thick piece, begins at the least direct gap of 2.02 eV.", "Some polarisation reaches 1 per μm at 2.22 eV, and at 2.38 eV all of them do, a spread of 0.17 eV. The first polarisation lies at 26° from c and the last at 14° from a, 42° apart. In between, the strongest absorption falls back to 1.3 per μm, at 2.37 eV.", "Up to 9 eV, the mean ε₂, smoothed by 0.1 eV, has a peak of 9.7 at 6.6 eV.", "Light of 589 nm lies above the direct gap, so the index there is the real part of a complex one, which we haven't tested and which can change fast with the wavelength. The mean index rises by 0.1781 from 656 to 486 nm, for an Abbe number of 9.6, which doesn't count, since the crystal absorbs at or near those wavelengths.", "Sunlight (AM1.5G) offers 14.1 mA/cm² above the band gap of 2.02 eV, of which a film 500 nm thick on a mirror, with no reflection at its front, absorbs 9.0. With only the radiative loss of a perfect absorber with that gap, a film's efficiency would be 14.1%."]}, "run_times": {"this_property": ["Our DFT code, HSE06 single point with band energies (42 atoms, 18 k-points, bands at 3 k-points): 9.5 min on 32 vCPUs (AMD EPYC).", "Our DFT code, r²SCAN single point with independent-particle optics (42 atoms, 24 k-points, 401 bands, k·p interpolation between the k-points): 88 s on 16 vCPUs (AMD EPYC).", "Our DFT code, r²SCAN single point with independent-particle optics (42 atoms, 24 k-points, 1 k-point for the optics, 137 empty bands): 34 s on 16 vCPUs (AMD EPYC).", "Together these used 5.6 vCPU-hours."]}}